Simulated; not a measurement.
{"formula": "GaGeAsS", "space_group": "P3m1", "property": "lattice thermal conductivity", "of": {"temperature_K": 300}, "method": {"name": "the phonons' Boltzmann equation with three-phonon, four-phonon and isotope scattering, and wave-like tunnelling between branches, on forces from r²SCAN+rVV10", "program": "The DFT code, phono3py 4.13 and FourPhonon 1.3, with our own scripts for the force constants", "known_error": "In our test of r²SCAN+rVV10 near 300 K on 14 crystals of layers or chains, and none of molecules, it was typically a factor of 1.4 from the measured value, and mostly too high."}, "notes": ["The conductivity is a mean over directions, for the perfect lattice as it is at 0 K, whether or not that survives to this temperature.", "The force constants were fitted to the forces in 150 randomly displaced supercells, with Born charges found by perturbation theory with r²SCAN.", "Across weak bonds the value is the least sure: in three layered crystals, other random supercells moved it by 11 to 24%, and the ratio of the best direction to the worst by up to 37%.", "The strongest bonds set the cubic forces' share, which says little of a loosely held atom.", "The carriers' medians are weighted by the heat that each mode carries, and that of the free path needn't be the product of the other two. These medians follow whichever modes still carry the heat, so more scattering can raise them.", "The carriers' speed along a direction is only its part that way, and the figures that name no direction are of the mean.", "Branches are counted from the lowest at each wavevector.", "The phonons' mesh has 3,969 wavevectors, and a listed mode's share of the heat is that of all its equivalent wavevectors together. The modes nearest Γ also stand for the longer waves that the mesh misses, so their shares, and those of the lowest frequencies, depend on the mesh.", "The grains' walls are taken to scatter every phonon. The values by axis within one grain include tunnelling.", "The crystal is taken as perfectly ordered, and any mixing of its elements on one kind of site, as in a solid solution, would usually lower the conductivity, and greatly if their masses differ widely.", "Wavevectors q are in the reciprocal axes of the conventional cell.", "The remaining notes are on the crystal's structure and ground state.", "The gap in r²SCAN+rVV10 is typically 20 to 30% too narrow, by our tests."], "caution": "Some of these results are doubtful; see the notes after them.", "structure": {"cell": {"a": 3.701, "c": 7.781}, "sites": [["Ga", "1a", 0, 0, 0], ["Ge", "1a", 0, 0, 0.3117], ["As", "1b", "1/3", "2/3", 0.4587], ["S", "1c", "2/3", "1/3", 0.8719]], "relaxed_in": "r²SCAN+rVV10", "starting_structure": "a calculated one from the Alexandria database"}, "values": {"conductivity_W_per_m_K": 20, "conductivity_by_axis_W_per_m_K": {"a": 29, "b": 29, "c": 2.5}, "isotopically_pure_conductivity_W_per_m_K": 21, "conductivity_in_100_nm_grains_W_per_m_K": 10, "conductivity_by_axis_within_one_100_nm_grain_W_per_m_K": {"a": 15, "b": 15, "c": 0.99}, "frequency_below_which_heat_is_carried_in_100_nm_grains_cm-1": {"50%": 79, "90%": 131}, "percent_of_heat_by_the_lowest_three_branches_in_100_nm_grains": 61, "lattice_thermal_diffusivity_mm2_per_s": 12, "isochoric_heat_capacity_MJ_per_m3_K": 1.64, "heat_carriers": {"median_free_path_nm": 85, "median_speed_km_per_s": 2.3, "median_lifetime_ps": 31, "percent_of_heat_capacity_that_carries_half_the_heat": 3.6}, "heat_carriers_along_the_best_direction": {"median_speed_km_per_s": 2.0, "median_lifetime_ps": 30, "percent_of_heat_capacity_that_carries_half_the_heat": 2.4}, "heat_carriers_along_the_worst_direction": {"median_speed_km_per_s": 1.1, "median_lifetime_ps": 97, "percent_of_heat_capacity_that_carries_half_the_heat": 0.16}, "frequency_below_which_heat_is_carried_cm-1": {"50%": 64, "90%": 121}, "percent_of_heat_by_frequency_cm-1": {"0 to 20": 7, "20 to 40": 18, "40 to 60": 20, "60 to 80": 20, "80 to 100": 14, "100 to 120": 11, "120 to 140": 7, "over 140": 4}, "percent_of_heat_by_branch": {"1": 19, "2": 27, "3": 26, "4": 12, "5": 15, "6": 1, "7 to 12": 1}, "modes_that_carry_the_most_heat": [{"branch": 3, "at": "q = (1/21, 0, 1/9)", "equivalent_wavevectors": 6, "frequency_cm-1": 26, "speed_km_per_s": 4.7, "lifetime_ps": 230, "percent_of_heat": 3.0}, {"branch": 3, "at": "q = (1/21, 0, 0)", "equivalent_wavevectors": 6, "frequency_cm-1": 25, "speed_km_per_s": 5.1, "lifetime_ps": 160, "percent_of_heat": 2.7}, {"branch": 2, "at": "q = (0, 1/21, 1/9)", "equivalent_wavevectors": 6, "frequency_cm-1": 15, "speed_km_per_s": 2.7, "lifetime_ps": 340, "percent_of_heat": 1.5}, {"branch": 2, "at": "q = (1/21, 0, 0)", "equivalent_wavevectors": 6, "frequency_cm-1": 15, "speed_km_per_s": 3.1, "lifetime_ps": 220, "percent_of_heat": 1.4}, {"branch": 3, "at": "q = (1/21, 1/21, 1/9)", "equivalent_wavevectors": 12, "frequency_cm-1": 44, "speed_km_per_s": 4.5, "lifetime_ps": 70, "percent_of_heat": 1.4}, {"branch": 3, "at": "q = (0, 1/21, 1/9)", "equivalent_wavevectors": 6, "frequency_cm-1": 28, "speed_km_per_s": 4.8, "lifetime_ps": 73, "percent_of_heat": 1.0}, {"branch": 3, "at": "q = (1/21, 1/21, 0)", "equivalent_wavevectors": 6, "frequency_cm-1": 43, "speed_km_per_s": 4.7, "lifetime_ps": 77, "percent_of_heat": 0.8}, {"branch": 3, "at": "q = (1/21, 1/21, 2/9)", "equivalent_wavevectors": 12, "frequency_cm-1": 45, "speed_km_per_s": 4.2, "lifetime_ps": 53, "percent_of_heat": 0.8}], "heat_capacity_weighted_anharmonic_linewidth_percent_of_frequency": 0.58, "cubic_forces_at_classical_thermal_displacements_percent_of_harmonic": 16, "four_phonon_percent_of_heat_carrying_phonons_scattering": 8, "tunnelling_percent_of_conductivity": 0}, "ground_state": {"method": "r²SCAN+rVV10", "program": "dft", "energy_above_hull_meV_per_atom": 42, "magnetic_order": "none"}, "notes_on_the_results": {"notes": ["The conductivity would be 10% higher without four-phonon scattering, and 10% lower in the relaxation-time approximation.", "Our own correction for the longest sound waves, which phono3py's mesh samples poorly, gives 5% of the conductivity.", "By the fitted force constants, the lowest optical mode at Γ is 66 cm⁻¹, moving the atoms mostly perpendicular to c, with 43% of its kinetic energy on Ga, 21% on As, 20% on Ge and 16% on S; and the lowest mode of the waves that double the cell, at A, is 20 cm⁻¹, moving the atoms mostly perpendicular to c, with 30% of its kinetic energy on As, 30% on Ge, 27% on Ga and 12% on S. Under 40 cm⁻¹ the fit can be off by tens of cm⁻¹, and can hide a weak instability. A mode can be low because its atoms are heavy, so these shares needn't show which atom is held most loosely.", "A separate calculation of its harmonic spectrum, by frozen waves, found no imaginary mode at its own wavevectors."]}, "run_times": {"this_property": ["Drawing of randomly displaced supercells: 2 s on 4 vCPUs (Intel Xeon).", "r²SCAN+rVV10 single point, 48 runs: from 5 s (32 atoms, 2×2×2 k-mesh) to 21 s (32 atoms, 36 k-points) on 16 vCPUs (AMD EPYC), summing to 8.1 min.", "r²SCAN+rVV10 single point, 106 runs: from 8 s (16 atoms, 18 k-points) to 24 s (24 atoms, 12 k-points) on 4 vCPUs (AMD EPYC), summing to 29 min.", "r²SCAN DFPT permittivity and Born charges with their ground state (4 atoms, 243 k-points, 1,125-point k-mesh for the density and further k-points of its own for the field's response): 82 s on 4 vCPUs (AMD EPYC).", "phono3py and FourPhonon, phonon Boltzmann transport with three-phonon scattering and randomly sampled four-phonon processes, after a fit of force constants to given forces (4 atoms, 3,969 three-phonon q-points): 8.5 min on 16 vCPUs (AMD EPYC).", "Together these used 6.4 vCPU-hours."]}}